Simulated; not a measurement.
{"formula": "Ni2RhPtGe2", "space_group": "P4mm", "property": "optical response and colour of a metal", "method": {"name": "r²SCAN", "program": "dft", "known_error": "In our tests on 21 metals, its reflectance near 633 nm missed the measured one by 4 percentage points in the median, but by 19 to 28 in copper, TiN and AuAl₂, and in an earlier test by 38 in VN."}, "notes": ["The spectrum is that of independent particles, without local fields or spin–orbit coupling. The free electrons' damping isn't calculated, but taken as 0.1 eV. The transitions between bands are smeared by 0.1 eV, and their lifetimes, which would smooth peaks and dips, are left out.", "A reflectance is a flat surface's at normal incidence, and the colour is that of its mirror reflection in daylight. They and ε are means over polarisations. The film is free-standing and has that mean ε, and the sunlight is AM1.5G. The sphere is far smaller than the wavelength, and a value for a range is a mean over photon energy.", "The lowest plasmon is taken as the first energy at which ε₁ rises through zero with an ε₂ under 2, or under 5 if that zero is sharp. The strongest peak of energy loss can lie far higher. Over 8 eV ε₁ often grazes zero, so the plasmon can be many eV wide, and another zero could have counted. Its energy hasn't been tested against measurement."], "values": {"unscreened_plasma_energy_of_free_electrons_eV": 3.67, "least_unscreened_plasma_energy_over_polarisations_eV": 3.55, "polarisation_of_plasmon_and_onset": "none, as they are those of the mean ε", "lowest_plasmon_eV": 18.83, "interband_onset_eV": null, "reflectance_percent": {"450 nm": 47, "550 nm": 52, "633 nm": 54, "650 nm": 54}, "permittivity_at_633_nm": {"ε1": 3.8, "ε2": 22}, "interband_ε2": {"0.5 eV": 20, "0.75 eV": 26, "1 eV": 22, "1.25 eV": 24, "1.5 eV": 31, "2 eV": 22, "3 eV": 17, "5 eV": 9.1}, "colour_CIELAB": {"L*": 77, "a*": 0, "b*": 4, "C*": 4}, "sunlight_absorbed_by_an_opaque_piece_percent": 47, "daylight_through_a_10_nm_film_percent": 23, "width_of_hyperbolic_range_eV": 0.0, "absorption_of_a_small_sphere_in_water_um2_per_um3": {"400 to 700 nm": 13, "700 to 1350 nm": 4.1}, "mean_interband_ε2_from_800_to_2500_nm": 25}, "structure": {"cell": {"a": 3.583, "c": 6.188}, "sites": [["Ni", "2c", 0.5, 0, 0], ["Rh", "1a", 0, 0, 0.3577], ["Pt", "1b", 0.5, 0.5, 0.6439], ["Ge", "1a", 0, 0, 0.748], ["Ge", "1b", 0.5, 0.5, 0.2497]], "relaxed_in": "r²SCAN", "starting_structure": "a calculated one from the Open Quantum Materials Database"}, "ground_state": {"method": "r²SCAN", "program": "dft", "energy_above_hull_meV_per_atom": 0, "magnetic_order": "none"}, "notes_on_the_results": {"notes": ["The free electrons' plasma energy is 3.67 eV (3.7 across c and 3.5 along c). The mean ε₁ first rises through zero at 0.59 eV, but with an ε₂ of 30 that is too damped to count as a plasmon. The lowest zero that is sharp, or has little loss, is the plasmon at 18.83 eV.", "Up to 8 eV, the mean ε₂ of the transitions between bands has local peaks of 26 at 0.8 eV and 31 at 1.5 eV. It is already over 1 at 0.3 eV, the lowest energy that is looked at, so no onset is given. A clear window, in which it stays under 1 just above the plasmon, is looked for only where the plasmon lies under 5 eV.", "At 633 nm, by axis, ε is 8.4 + 21i across c and −5.3 + 25i along c. Depending on the polarisation, it reflects 50% across c and 61% along c, a contrast of 12 points by the unrounded values.", "The absorption of a small sphere of it in water has no strong, clear peak between 0.5 and 5 eV, but rises to 49 μm² per μm³ by 5 eV. The sphere's plasmon needs ε₁ near −3.5 and a small ε₂.", "From 3.70 eV to 4.86 eV, ε₁ is negative for one polarisation and positive for another, and that is the widest of several such stretches. But to count as hyperbolic it has to be larger in size than ε₂ in both, and no such range is 0.05 eV wide. Within that stretch it comes nearest at 4.28 eV, where ε is −1.1 + 10i across c and 5.5 + 13i along c."]}, "run_times": {"this_property": ["r²SCAN single point with independent-particle optics (6 atoms, 720 k-points, 46 empty bands): 21 min on 4 vCPUs (AMD EPYC)."]}}